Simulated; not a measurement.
{"formula": "NbO2", "space_group": "I4_1/a", "property": "a dopant's or impurity's charge states, levels and formation energy", "of": {"defect": "B on O's site", "site": ["O", "16f", 0.0127, 0.3742, 0.9898]}, "series": ["Guests on O's site in NbO2 (I4_1/a)", "B on O's site in different crystals"], "results": {"r²SCAN": {"method": {"name": "r²SCAN supercell at one k-point, searched from several starting structures in PBEsol, corrected for its size, and set against HSE06's band edges, with the energies of the states that are stable or nearly so from a larger supercell of 192 atoms at four k-points", "program": "VASP 6.6.1 for the supercells and the alignment of the band edges, and our DFT code for the host's permittivities, gap in HSE06 and competing phases, with our own scripts for the search, the relaxations and the size correction", "known_error": "As it's run here, against 16 measured levels of s and p elements on a site (12 in Si or Ge), this method was 0.09 eV off on average, or 7% of the gap (34% at worst), where guessing mid-gap is 31% off. That passed our mark. It gave no value for 2 more. The tests of the method as it's run here weren't blind: the calculation, and our rules for which values count, were refined after results on those cases had been seen, though nothing was fitted to them. Formation energies were checked only for 8 interstitial 3d metals in Si, and were 0.43 eV (16%) from measured ones on average, and mostly too low.", "formation_energies": "They are VASP's, all raised by 0.15 eV, which is our DFT code's difference from it on single points at a charge of +1, each with its own elements. That is because VASP's PAW files here are lighter."}, "values": {"host_band_gap_in_HSE06_eV": 1.5, "stable_charges": null, "transition_levels": [{"charges": "+5/+3", "above_valence_band_eV": null, "below_conduction_band_eV": null}, {"charges": "+3/+2", "above_valence_band_eV": null, "below_conduction_band_eV": null}, {"charges": "+2/+1", "above_valence_band_eV": null, "below_conduction_band_eV": null}, {"charges": "+1/0", "above_valence_band_eV": null, "below_conduction_band_eV": null}, {"charges": "0/-1", "above_valence_band_eV": null, "below_conduction_band_eV": null}, {"charges": "-1/-2", "above_valence_band_eV": null, "below_conduction_band_eV": null}, {"charges": "-2/-3", "above_valence_band_eV": null, "below_conduction_band_eV": null}], "formation_energy_with_fermi_level_at_valence_band_top_eV": {"+5": 0.98, "+3": null, "+2": null, "+1": null, "0": null, "-1": null, "-2": null, "-3": null}, "formation_energy_with_fermi_level_in_mid_gap_eV": null, "growth_for_these_energies": {"favours_the_defect": "most", "chemical_potentials_from_elements_at_0_K_eV": {"B": -0.87, "O": -3.77}, "in_equilibrium_with": ["solid NbB from the Materials Project", "solid NbBO₄ from the Materials Project"]}, "unpaired_electrons": {"+5": 0, "+3": 0, "+1": 0, "-1": null, "-2": 1, "-3": 0}}, "bader_charges": {"method": "Bader's partition of r²SCAN's density in our DFT code, on VASP's structures and spins, in units of e. They are usually much smaller than formal charges.", "by_the_cell's_charge": {"+5": {"guest": -1.1, "atom_that_it_replaces": -1.23, "nearest_neighbours": [{"element": "Nb", "count": 3, "mean_charge": 2.33, "in_the_perfect_crystal": 2.46}]}, "+3": {"guest": -1.07, "atom_that_it_replaces": -1.23, "nearest_neighbours": [{"element": "Nb", "count": 3, "mean_charge": 2.3, "in_the_perfect_crystal": 2.46}]}, "+1": {"guest": -1.09, "atom_that_it_replaces": -1.23, "nearest_neighbours": [{"element": "Nb", "count": 3, "mean_charge": 2.3, "in_the_perfect_crystal": 2.46}]}, "−1": {"guest": -0.09, "atom_that_it_replaces": -1.23, "nearest_neighbours": [{"element": "O", "count": 1, "mean_charge": -1.48, "in_the_perfect_crystal": -1.23}]}, "−2": {"guest": -1.01, "atom_that_it_replaces": -1.23, "nearest_neighbours": [{"element": "Nb", "count": 3, "mean_charge": 2.18, "in_the_perfect_crystal": 2.46}]}, "−3": {"guest": -1.03, "atom_that_it_replaces": -1.23, "nearest_neighbours": [{"element": "Nb", "count": 3, "mean_charge": 2.13, "in_the_perfect_crystal": 2.46}]}}}, "second_code": {"method": "Our DFT code repeated the stable states in r²SCAN as single points on VASP's structures and spins, with its own PAW files and its own energies of the elements. It then searched each for a lower electronic state, with the spin free and the atoms held. The structures, the band edges, any change in a larger supercell and any hydrogen-like estimate are taken from the first calculation, so those aren't checked.", "search_by_charge": {"+5": "It found no state more than 0.05 eV lower.", "+3": "It found no state more than 0.05 eV lower.", "+1": "It found no state more than 0.05 eV lower.", "−1": "It found no state more than 0.05 eV lower.", "−2": "It found no state more than 0.05 eV lower.", "−3": "It found no state more than 0.05 eV lower."}}}, "HSE06": {"method": {"name": "HSE06 supercell at one k-point, with the atoms relaxed from where r²SCAN left them after a search in PBEsol, and corrected for its size, with r²SCAN's changes of energy in a larger supercell of 192 atoms at four k-points", "program": "Our DFT code, after the semilocal runs in VASP 6.6.1, with our own scripts for the search, the relaxations and the size correction", "known_error": "As it's run here, against 18 measured levels of s and p elements on a site (13 in Si or Ge), this method was 0.08 eV off on average, or 9% of the gap (36% at worst), and mostly too high, where guessing mid-gap is 32% off. That passed our mark. The tests of the method as it's run here weren't blind: the calculation, and our rules for which values count, were refined after results on those cases had been seen, though nothing was fitted to them."}, "values": {"host_band_gap_eV": 1.5, "stable_charges": null, "transition_levels": [{"charges": "+5/+3", "above_valence_band_eV": null, "below_conduction_band_eV": null}, {"charges": "+3/+1", "above_valence_band_eV": null, "below_conduction_band_eV": null}, {"charges": "+1/-2", "above_valence_band_eV": null, "below_conduction_band_eV": null}, {"charges": "-2/-3", "above_valence_band_eV": null, "below_conduction_band_eV": null}]}}, "DD-RSH-CAM": {"method": {"name": "DD-RSH-CAM supercell at one k-point, with the atoms relaxed from where r²SCAN left them after a search in PBEsol, and corrected for its size, with r²SCAN's changes of energy in a larger supercell of 192 atoms at four k-points", "program": "Our DFT code, after the semilocal runs in VASP 6.6.1, with our own scripts for the search, the relaxations and the size correction", "known_error": "As it's run here, against 16 measured levels of s and p elements on a site (13 in Si or Ge), this method was 0.10 eV off on average, or 10% of the gap (42% at worst), and mostly too high, where guessing mid-gap is 31% off. That passed our mark. It gave no value for 2 more. The tests of the method as it's run here weren't blind: the calculation, and our rules for which values count, were refined after results on those cases had been seen, though nothing was fitted to them."}, "values": {"host_band_gap_eV": 1.53, "stable_charges": null, "transition_levels": [{"charges": "+5/+1", "above_valence_band_eV": null, "below_conduction_band_eV": null}, {"charges": "+1/-1", "above_valence_band_eV": null, "below_conduction_band_eV": null}, {"charges": "-1/-2", "above_valence_band_eV": null, "below_conduction_band_eV": null}, {"charges": "-2/-3", "above_valence_band_eV": null, "below_conduction_band_eV": null}]}}}, "explaining_quantities": {"about": "These are for the first supercell, and the charges that came out stable, except those whose energy is only an estimate. Each functional relaxes from the last one's structure, and stops once it's predicted to gain under 8 meV more (16 in r²SCAN, after its first step), so distances may be a few hundredths of an Å off its own minimum, or still the last one's. One k-point can split bonds that should be equal, by as much as 6% for a soft centre in a narrow gap, and so a splitting of that size doesn't show a real distortion. A guest's move off its site may be false too. Orbitals are Kohn–Sham ones at the supercell's one k-point, which misses the band edges, and count from that functional's own valence-band top with no correction for the cell's charge, so they aren't transition levels. The nearest atoms needn't all be bonded.", "host_band_edges_on_r²SCAN's_structure_with_the_mean_potentials_aligned": {"r²SCAN": {"valence_band_top_eV": 0.0, "conduction_band_bottom_eV": 0.7}, "HSE06": {"valence_band_top_eV": -0.5, "conduction_band_bottom_eV": 1.0}}, "host_static_permittivity_in_r²SCAN_principal_values": [21.6, 35.6, 35.6], "r²SCAN": {"moments_and_shares": "within VASP's atomic spheres", "nearest_atoms_of_the_replaced_atom_Å": {"Nb": [2.02, 2.03, 2.08]}, "by_charge": {"+5": {"is_settled": false, "nearest_atoms_Å": {"Nb": [2.07, 2.13, 2.21]}, "guest_off_its_site_Å": 0.66, "largest_move_of_a_host_atom_Å": 0.6, "the_cell's_moment_μB": 0, "highest_filled_orbital": {"eV": 0.33, "percent_on_the_guest": 1}, "lowest_empty_orbital": {"eV": 0.8, "percent_on_the_guest": 0}}, "+3": {"is_settled": false, "nearest_atoms_Å": {"Nb": [2.06, 2.08, 2.22]}, "largest_move_of_a_host_atom_Å": 0.49, "the_cell's_moment_μB": 0, "highest_filled_orbital": {"eV": 0.26, "percent_on_the_guest": 0}, "lowest_empty_orbital": {"eV": 0.74, "percent_on_the_guest": 0}}, "+1": {"is_settled": false, "nearest_atoms_Å": {"Nb": [2.06, 2.09, 2.21]}, "guest_off_its_site_Å": 0.73, "largest_move_of_a_host_atom_Å": 0.44, "the_cell's_moment_μB": 0, "highest_filled_orbital": {"eV": 0.14, "percent_on_the_guest": 0}, "lowest_empty_orbital": {"eV": 0.71, "percent_on_the_guest": 2}}, "-1": {"is_settled": false, "nearest_atoms_Å": {"O": [1.43], "Nb": [2.14, 2.2]}, "guest_off_its_site_Å": 1.09, "largest_move_of_a_host_atom_Å": 0.61, "the_cell's_moment_μB": 2, "moment_on_the_guest_μB": 0.0, "highest_filled_orbital": {"eV": 0.23, "percent_on_the_guest": 3}, "lowest_empty_orbital": {"eV": 0.76, "percent_on_the_guest": 0}}, "-2": {"is_settled": false, "nearest_atoms_Å": {"Nb": [2.07, 2.09, 2.17]}, "guest_off_its_site_Å": 0.47, "largest_move_of_a_host_atom_Å": 0.44, "the_cell's_moment_μB": 1, "moment_on_the_guest_μB": 0.01, "highest_filled_orbital": {"eV": 0.21, "percent_on_the_guest": 2}, "lowest_empty_orbital": {"eV": 0.6, "percent_on_the_guest": 1}}, "-3": {"is_settled": false, "nearest_atoms_Å": {"Nb": [2.06, 2.08, 2.18]}, "guest_off_its_site_Å": 0.47, "largest_move_of_a_host_atom_Å": 0.45, "the_cell's_moment_μB": 0, "highest_filled_orbital": {"eV": 0.32, "percent_on_the_guest": 2}, "lowest_empty_orbital": {"eV": 0.74, "percent_on_the_guest": 0}}}}, "HSE06": {"moments_and_shares": "Hirshfeld's and Voronoi's, in our DFT code", "nearest_atoms_of_the_replaced_atom_Å": {"Nb": [2.01, 2.05, 2.05]}, "by_charge": {"+5": {"is_settled": false, "nearest_atoms_Å": {"Nb": [2.02, 2.1, 2.27]}, "the_cell's_moment_μB": 0, "highest_filled_orbital": {"eV": 0.33, "percent_on_the_guest": 1}, "lowest_empty_orbital": {"eV": 1.63, "percent_on_the_guest": 1}}, "+3": {"is_settled": false, "nearest_atoms_Å": {"Nb": [2.02, 2.02, 2.32]}, "guest_off_its_site_Å": 0.45, "the_cell's_moment_μB": 0, "highest_filled_orbital": {"eV": 0.4, "percent_on_the_guest": 1}, "lowest_empty_orbital": {"eV": 1.62, "percent_on_the_guest": 1}}, "+1": {"is_settled": false, "nearest_atoms_Å": {"Nb": [2.01, 2.05, 2.29]}, "guest_off_its_site_Å": 0.6, "largest_move_of_a_host_atom_Å": 0.41, "the_cell's_moment_μB": 0, "highest_filled_orbital": {"eV": 0.21, "percent_on_the_guest": 1}, "lowest_empty_orbital": {"eV": 1.51, "percent_on_the_guest": 2}}, "-2": {"is_settled": false, "nearest_atoms_Å": {"Nb": [2.06, 2.06, 2.19]}, "guest_off_its_site_Å": 0.42, "largest_move_of_a_host_atom_Å": 0.48, "the_cell's_moment_μB": 1, "moment_on_the_guest_μB": 0.03, "highest_filled_orbital": {"eV": 0.29, "percent_on_the_guest": 6}, "lowest_empty_orbital": {"eV": 1.41, "percent_on_the_guest": 3}}, "-3": {"is_settled": false, "nearest_atoms_Å": {"Nb": [2.04, 2.07, 2.18]}, "guest_off_its_site_Å": 0.43, "largest_move_of_a_host_atom_Å": 0.47, "the_cell's_moment_μB": 0, "highest_filled_orbital": {"eV": 0.43, "percent_on_the_guest": 7}, "lowest_empty_orbital": {"eV": 1.57, "percent_on_the_guest": 0}}}}, "DD-RSH-CAM": {"moments_and_shares": "Hirshfeld's and Voronoi's, in our DFT code", "nearest_atoms_of_the_replaced_atom_Å": {"Nb": [2.01, 2.05, 2.06]}, "by_charge": {"+5": {"is_settled": false, "nearest_atoms_Å": {"Nb": [2.04, 2.11, 2.27]}, "guest_off_its_site_Å": 0.47, "largest_move_of_a_host_atom_Å": 0.62, "the_cell's_moment_μB": 0, "highest_filled_orbital": {"eV": 0.31, "percent_on_the_guest": 1}, "lowest_empty_orbital": {"eV": 1.67, "percent_on_the_guest": 0}}, "+1": {"is_settled": false, "nearest_atoms_Å": {"Nb": [2.02, 2.05, 2.3]}, "guest_off_its_site_Å": 0.53, "largest_move_of_a_host_atom_Å": 0.38, "the_cell's_moment_μB": 0, "highest_filled_orbital": {"eV": 0.2, "percent_on_the_guest": 1}, "lowest_empty_orbital": {"eV": 1.56, "percent_on_the_guest": 2}}, "-1": {"is_settled": false, "nearest_atoms_Å": {"O": [1.44], "Nb": [2.13, 2.25]}, "guest_off_its_site_Å": 1.08, "largest_move_of_a_host_atom_Å": 0.58, "the_cell's_moment_μB": 2, "moment_on_the_guest_μB": 0.05, "highest_filled_orbital": {"eV": 0.35, "percent_on_the_guest": 11}, "lowest_empty_orbital": {"eV": 1.62, "percent_on_the_guest": 0}}, "-2": {"is_settled": false, "nearest_atoms_Å": {"Nb": [2.07, 2.08, 2.19]}, "guest_off_its_site_Å": 0.41, "largest_move_of_a_host_atom_Å": 0.48, "the_cell's_moment_μB": 1, "moment_on_the_guest_μB": 0.03, "highest_filled_orbital": {"eV": 0.27, "percent_on_the_guest": 7}, "lowest_empty_orbital": {"eV": 1.43, "percent_on_the_guest": 3}}, "-3": {"is_settled": false, "nearest_atoms_Å": {"Nb": [2.06, 2.08, 2.18]}, "guest_off_its_site_Å": 0.41, "the_cell's_moment_μB": 0, "highest_filled_orbital": {"eV": 0.4, "percent_on_the_guest": 7}, "lowest_empty_orbital": {"eV": 1.59, "percent_on_the_guest": 0}}}}}, "structure": {"host": {"relaxed_in": "r²SCAN", "relaxed_by": "our DFT code", "origin_choice": 2, "cell": {"a": 13.726, "c": 5.99}, "sites": [["Nb", "16f", 0.114, 0.1244, 0.4736], ["Nb", "16f", 0.1251, 0.3845, 0.2206], ["O", "16f", 0.0127, 0.3742, 0.9898], ["O", "16f", 0.0259, 0.3757, 0.5032], ["O", "16f", 0.1251, 0.0129, 0.2573], ["O", "16f", 0.125, 0.0239, 0.7486]], "starting_structure": "a measured one from the Crystallography Open Database"}, "defect_in_r²SCAN": {"supercell_vectors_Å": [[-6.863, -6.863, -2.995], [-6.863, 6.863, -2.995], [0.0, 0.0, -11.981]], "the_16_nearest_atoms_from_the_guest_by_charge_Å": {"+5, not settled": [["Nb", 1.38, 0.49, -1.46], ["Nb", 1.36, 0.76, 1.46], ["Nb", -2.11, 0.66, -0.07], ["Nb", 1.14, -2.38, -0.05], ["O", 1.44, -1.49, 1.65], ["O", -2.19, -0.89, -1.55], ["O", 1.74, -1.49, -1.7], ["O", -2.3, -0.89, 1.47], ["O", -0.79, -2.77, -0.02], ["O", 2.83, 0.65, -0.03], ["O", 0.01, 0.59, 3.04], ["O", 0.05, 0.57, -3.1], ["O", -2.0, 2.15, 1.42], ["O", 1.37, 2.54, -1.57], ["O", 1.35, 2.66, 1.42], ["O", -1.97, 2.19, -1.51]], "+3, not settled": [["Nb", 1.37, -0.53, 1.44], ["Nb", 1.35, -0.6, -1.47], ["Nb", -2.12, -0.66, 0.04], ["O", -0.52, 2.71, 0.02], ["Nb", 1.4, 2.38, -0.01], ["O", 1.59, 1.46, -1.75], ["O", -2.18, 0.9, 1.55], ["O", -2.23, 0.91, -1.46], ["O", 1.66, 1.48, 1.73], ["O", 2.8, -0.58, -0.02], ["O", 0.06, -0.53, 3.09], ["O", 0.03, -0.58, -3.09], ["O", 1.3, -2.55, 1.49], ["O", -1.92, -2.13, 1.52], ["O", 1.32, -2.62, -1.48], ["O", -2.02, -2.15, -1.46]], "+1, not settled": [["Nb", 1.36, 0.53, -1.45], ["Nb", 1.29, 0.75, 1.46], ["Nb", -2.09, 0.7, 0.05], ["O", 1.49, -1.44, 1.68], ["Nb", 1.39, -2.33, -0.04], ["O", -0.57, -2.7, -0.05], ["O", 1.63, -1.47, -1.78], ["O", -2.22, -0.65, -1.66], ["O", 2.8, 0.62, 0.0], ["O", -2.29, -0.84, 1.57], ["O", 0.01, 0.65, -3.03], ["O", 0.01, 0.63, 3.06], ["O", -1.88, 2.09, -1.47], ["O", 1.32, 2.55, -1.56], ["O", 1.28, 2.67, 1.39], ["O", -2.13, 2.23, 1.43]], "-1, not settled": [["O", 0.77, -0.94, 0.77], ["Nb", 1.36, 1.28, 1.04], ["Nb", -1.98, 0.84, -0.45], ["Nb", 1.24, 0.8, -1.78], ["O", -2.26, -0.7, 1.15], ["O", 1.3, -1.24, -2.0], ["O", -0.62, -2.71, -0.55], ["O", 0.05, 0.98, 2.66], ["O", 2.77, 0.93, -0.43], ["Nb", 1.43, -2.56, -0.4], ["Nb", -1.88, 0.91, 2.24], ["O", -2.15, -0.46, -2.16], ["O", -2.02, 2.46, 0.92], ["O", 1.2, 3.15, 0.94], ["Nb", -2.18, -2.63, 0.81], ["Nb", 1.13, -2.44, 2.32]], "-2, not settled": [["Nb", -2.0, 0.07, -0.52], ["Nb", 1.19, -0.07, -1.72], ["Nb", 1.86, 0.25, 1.1], ["O", 1.59, -1.84, 1.17], ["O", 0.2, 0.08, 2.7], ["Nb", -1.67, 0.09, 2.24], ["O", -2.15, -1.45, 1.1], ["O", 1.55, 2.16, 1.12], ["O", -2.15, 1.61, 1.06], ["O", 2.88, 0.07, -0.62], ["O", 1.42, 1.99, -1.89], ["O", 1.45, -2.05, -1.88], ["O", -2.03, -1.28, -2.08], ["O", -2.05, 1.47, -2.04], ["O", -0.44, -3.32, -0.41], ["O", 0.01, 0.12, -3.39]], "-3, not settled": [["Nb", -2.0, 0.08, -0.47], ["Nb", 1.18, -0.04, -1.71], ["Nb", 1.85, 0.28, 1.11], ["O", 1.58, -1.81, 1.18], ["O", 0.2, 0.13, 2.69], ["Nb", -1.69, 0.13, 2.24], ["O", -2.16, -1.45, 1.17], ["O", 1.52, 2.19, 1.12], ["O", -2.13, 1.67, 1.07], ["O", 2.86, 0.11, -0.62], ["O", 1.41, 2.01, -1.89], ["O", 1.46, -2.01, -1.88], ["O", -2.05, -1.23, -2.09], ["O", -2.07, 1.5, -2.03], ["O", -0.43, -3.29, -0.42], ["O", 0.0, 0.15, -3.39]]}}}, "notes": {"on all the methods": ["The perfect crystal gains by a distortion that a defect or a carrier set off in another calculation, so it is probably unstable at 0 K. These numbers count from the undistorted form, and a state whose cell has taken up that distortion comes out too low.", "Charges from +5 to −3 were calculated, in a supercell of 96 atoms whose images lie 10.2 Å apart. There, at one mean-value k-point, away from Γ, VASP relaxed 368 defect structures with PBEsol, and then, with r²SCAN, the best at each charge that the defect held. A relaxation stops, often at its first step in the second functional, once it is predicted to gain under 4 meV more in the first or 8 meV in the second (16 after its first step), and that gain is counted. One that runs out of steps may have up to 50 meV left. The size correction (after Kumagai and Oba) uses a static permittivity of 22 to 36 by axis. Of the structures in PBEsol, 108 began from random distortions on the reported site, at charges of +5, +4, +3, +2, +1, 0, −1, −2 and −3, and 50 of these came to no usable end. Where PBEsol left other forms near the best there, the lowest few were relaxed in r²SCAN too. Last, 15 in PBEsol began from the best structure of a nearby charge. That stage found no clearly lower state that is counted. Since the first supercell's size can decide between close structures, twelve more of them, at charges of +5, +4, +3, +1 and −3, were relaxed in r²SCAN in a larger one too. So were two that came of relaxing a winner's structure at a nearby charge in the first supercell, at charges of +2 and −2. For the charge +4 such a structure lies 0.19 eV (13% of HSE06's gap) below the earlier choice there, and 0.27 eV above it in the first supercell. It takes that one's place in both cells. For the charge +2 such a structure lies 0.56 eV (37% of HSE06's gap) below the earlier choice there, and 0.09 eV below it in the first supercell. It began from a structure that had won at +1, and takes the earlier one's place in both cells. For the charge +1 such a structure lies 0.57 eV (38% of HSE06's gap) below the earlier choice there, and 0.14 eV below it in the first supercell. It takes that one's place in both cells. For the charge −2 such a structure lies 0.11 eV (7% of HSE06's gap) below the earlier choice there, and 0.09 eV below it in the first supercell. It began from a structure that had won at −3, and takes the earlier one's place in both cells. For the charge −3 such a structure lies 0.30 eV (20% of HSE06's gap) below the earlier choice there, and 0.36 eV below it in the first supercell. It takes that one's place in both cells. Of those, three gave no usable comparison. A structure that was replaced didn't go on to the hybrids, in which it could be the lower. Each of three sites of O had its own search through the charges. The numbers here are for the site O1, on which the defect costs least in PBEsol at a charge of −3. Of the four sites that O has, only three were calculated.", "The levels on the other sites are only for information, and are from r²SCAN's energies in the first supercell, counted from HSE06's valence-band top. On O4 it costs 0.21 eV more in mid-gap, and has (+7/+5) at 0.30 eV; (+5/+1) unsettled at 0.88 eV; (+1/−1) unsettled at 1.15 eV. On O3 it costs 0.23 eV more in mid-gap, and has (+3/+1) unsettled at 0.83 eV; (+1/−2) unsettled at 1.18 eV. So a lower state on another site may have been missed.", "Only the nearest neighbours are listed, so longer bonds may be left out.", "An element's sites are numbered in the order in which the structure lists them.", "Every value leaves out spin–orbit coupling, which in r²SCAN hardly changes the host's gap.", "The host was relaxed with its symmetry kept. On a coarser k-mesh that both codes took, VASP's gap with the supercell's PAW files differs from our DFT code's in HSE06 by −0.031 eV (−2.1%).", "DD-RSH-CAM's share of exact exchange comes from the electronic permittivity in r²SCAN, and wasn't made self-consistent. Fitted to the screening in the random-phase approximation on r²SCAN's bands, its inverse range is 1.37 Å⁻¹.", "The search can still miss a lower structure. In 91 settled defects of a random sample, twelve further random starting structures at each charge that they held lowered the least energy at some Fermi level by over 0.1 eV in 11, in r²SCAN's first supercell. The median of those falls was 0.4 eV (17% of the gap), and the largest 1.9 eV. Counting unstable charges too, 27 of 424 states fell by over 0.1 eV. This record's values include no such further random structures.", "To scale any error here, 0.1 eV is 6.7% of this crystal's gap in HSE06. The tests and other runs of ours that the methods' notes cite mostly used earlier builds of the programs."], "on r²SCAN": ["Aligned by the mean electrostatic potential, HSE06's valence-band top lies 0.50 eV below r²SCAN's, and its conduction-band bottom 0.31 eV above r²SCAN's, whose gap is 0.70 eV with the supercell's settings. Unless it is said below, a deep level stays put while those edges move, so its depth changes by that edge's shift.", "With r²SCAN, VASP also relaxed the states that are stable or nearly so in a larger supercell, of 192 atoms whose images lie 13.2 Å apart, and corrected them likewise. That changed their energies by +1.28 eV at +5, +0.75 eV at +3, +0.03 eV at +1, +0.03 eV at −1, −0.07 eV at −2 and −0.02 eV at −3. In that cell they and the perfect crystal were last relaxed with four k-points in place of one, which by itself changed their energies by up to 0.10 eV. The results include those changes, while the structures and the relaxation that follows a capture are the first cell's. Any other charge takes the change of the nearest one that was repeated, or of that one's earlier structure where the larger cell chose another. Counting from the valence-band top, and with the structures that the larger cell chose, the first cell alone gave (+5/+3) unsettled at 0.80 eV; (+3/−1) unsettled at 1.04 eV; (−1/−3) at 1.16 eV. Not all of that is settled. A still larger cell might move (−1/−2) and the formation energy by up to as much again, either way.", "The level (+2/+1) isn't settled: at a charge of +2, its electron might trap itself in so polar a crystal, and no distortion that would trap it was calculated. The charge of +1 may not be stable at all, since the state at a charge of +2 may lie lower. The level (0/−1) isn't settled: at a charge of 0, no sure result came of the search for a distortion that traps its electron. The charge of −1 may not be stable at all, since the state at a charge of 0 may lie lower.", "At a charge of −3, it has 3 Nb at 2.06 to 2.18 Å, where O had 3 Nb at 2.01 to 2.08 Å, and lies 0.5 Å off the site. At a charge of −2, with one unpaired electron and 65% of the atoms' spin on two Nb, it has 3 Nb at 2.07 to 2.17 Å, where O had 3 Nb at 2.01 to 2.08 Å, and lies 0.5 Å off the site. At a charge of −1, with two unpaired electrons and 45% of the atoms' spin on one Nb, it has 1 O at 1.43 Å and 2 Nb at 2.14 to 2.20 Å, where O had 3 Nb at 2.01 to 2.08 Å (of which 1 Nb is now 2.31 Å away), and lies 1.1 Å off the site. At a charge of +1, it has 3 Nb at 2.06 to 2.21 Å, where O had 3 Nb at 2.01 to 2.08 Å, and lies 0.7 Å off the site. At a charge of +3, it has 3 Nb at 2.06 to 2.22 Å, where O had 3 Nb at 2.01 to 2.08 Å, and lies 0.6 Å off the site.", "The following capture's numbers are only for information, and aren't settled, since the energy of one of its two charges isn't. At a charge of −2 the defect can capture a hole from the valence-band top, which frees 1.07 eV. Its luminescence isn't settled, since with the atoms held the charge of −1 didn't stay on the defect, so these numbers are only for information. The atoms then move, by 8.5 amu^½ Å in mass-weighted distance, and give 0.51 eV to phonons, so the emission peaks at 0.56 eV. Of that relaxation, 0.09 eV is the correction for the cell's size, mostly for the ions' polarisation beyond it. The motion and its forces are only those within the cell. By the forces that set off that motion, the phonons' mean energy is 24 meV, and so the Huang–Rhys factor is 21. That makes the band 0.26 eV wide at half its height in the cold, and 0.39 eV at 300 K. The two states' parabolas cross 0.15 eV up, which is the classical barrier to capture without light. Any error in HSE06's gap passes into these energies.", "The spin isn't settled, since in the first supercell, with no unpaired electrons the charge of −1 lies only about 0.14 eV higher than with two. At a charge of +2 the search's last stage found a form 0.6 eV lower in PBEsol. It isn't counted, since it moved atoms too far out for this cell, may have distorted the crystal as a whole, or didn't settle in r²SCAN, so such a state isn't ruled out, and the energy and levels at that charge may be off by as much. At a charge of +1 the search's last stage found a form 0.9 eV lower in PBEsol. It isn't counted, since it moved atoms too far out for this cell, may have distorted the crystal as a whole, or didn't settle in r²SCAN, so such a state isn't ruled out, and the energy and levels at that charge may be off by as much. At a charge of 0 the search's last stage found a form 0.3 eV lower in PBEsol. It isn't counted, since it moved atoms too far out for this cell, may have distorted the crystal as a whole, or didn't settle in r²SCAN, so such a state isn't ruled out, and the energy and levels at that charge may be off by as much. At a charge of −3 the search's last stage found a form 1.1 eV lower in PBEsol. It isn't counted, since it moved atoms too far out for this cell, may have distorted the crystal as a whole, or didn't settle in r²SCAN, so such a state isn't ruled out, and the energy and levels at that charge may be off by as much. At a charge of +5 the correction for the cell's size is 0.1 eV. It takes the charge as a point, and hasn't been tested here at so high a charge, so what rests on that state is less sure than usual. No sure result came of the search for a distortion that traps an electron at a charge of +1, so a lower state at a charge of 0 may have been missed.", "These further numbers aren't settled. States at a charge of +4, +2 and 0 aren't counted, since a carrier might trap itself more deeply. If they are counted, then by r²SCAN's own states, at +5, +4, +3, +2, +1, 0, −1, −2 and −3, the metastable (+5/+4) lies 0.57 eV below the conduction-band bottom, the metastable (+3/+2) lies 0.27 eV below the conduction-band bottom and the metastable (+1/0) lies 0.04 eV below the conduction-band bottom.", "At a charge of +1 a lower form was found that couldn't be counted, so its energy and levels aren't settled. At a charge of −3 a lower form was found that couldn't be counted, so its energy and levels aren't settled. At a charge of +2 a lower form was found that couldn't be counted, so its energy and levels aren't settled. At a charge of 0 a lower form was found that couldn't be counted, so its energy and levels aren't settled. A form at a charge of −3, which couldn't be counted, may leave −2 unstable, so the energy and levels at −2 aren't settled. A form at a charge of −3, which couldn't be counted, may leave −1 unstable, so the energy and levels at −1 aren't settled. A form at a charge of +1, which couldn't be counted, may leave +3 unstable, so the energy and levels at +3 aren't settled. That charge may be the lowest in mid-gap, so the energy there isn't settled. A charge of +4 may be stable too, since there is only a bound on its energy.", "These numbers aren't settled, and are only for information. The charges that came out stable are +5, +3, +1, −1, −2 and −3. With the Fermi level at the valence-band top, the formation energy came out at 2.04 eV at a charge of +3, 3.30 eV or less at +2, 3.46 eV at +1, 4.88 eV or less at 0, 5.50 eV at −1, 6.57 eV at −2 and 7.76 eV at −3. A bound isn't a run's energy, but that of the next charge with a weakly bound carrier added. Counted from the valence-band top, the runs put the level (+5/+3) at 0.53 eV, the level (+3/+1) at 0.71 eV, the level (+1/−1) at 1.02 eV, the level (−1/−2) at 1.06 eV and the level (−2/−3) at 1.19 eV. In mid-gap the formation energy came out at 4.21 eV.", "O₂ is taken as no richer than at 1000 K and 1 bar, and all else is at 0 K.", "Its structure at a charge of +5 isn't described here, and may differ by bonds that are broken or made.", "The chemical potentials rest on energies at 0 K in r²SCAN, by our DFT code, of the elements, the host and any competing phases, each relaxed within its symmetry and searched for lower magnetic states in small cells. Those phases were picked from lists of known and predicted crystals by earlier calculations and learned potentials' estimates, so one may have been missed. Unmeasured cells that seem to be only the host with a little of the guest weren't counted.", "Between the charges +5 and +3 this B's Bader charge changes by only 0.03 e, so the carriers that make that difference probably lie mostly on the host's atoms.", "Between the charges +3 and +1 this B's Bader charge changes by only 0.02 e, so the carriers that make that difference probably lie mostly on the host's atoms.", "Between the charges −2 and −3 this B's Bader charge changes by only 0.02 e, so the carriers that make that difference probably lie mostly on the host's atoms."], "on HSE06": ["Our DFT code then relaxed the perfect cell and ten of the defect's structures in HSE06, on the same lattice. The perfect cell's atoms moved by up to 0.03 Å, which gained 0.30 eV, and the defect's structures were given the same moves beforehand. The valence-band top and the gap of 1.50 eV are HSE06's by our DFT code for the crystal's own cell, whose atoms were relaxed likewise, but on a k-mesh and with its symmetry kept. That hardly changed the gap.", "The study in r²SCAN has these doubts. At a charge of +1 a lower form was found that couldn't be counted, so its energy and levels aren't settled. At a charge of −3 a lower form was found that couldn't be counted, so its energy and levels aren't settled. At a charge of +2 a lower form was found that couldn't be counted, so its energy and levels aren't settled. At a charge of 0 a lower form was found that couldn't be counted, so its energy and levels aren't settled. A form at a charge of −3, which couldn't be counted, may leave −2 unstable, so the energy and levels at −2 aren't settled. A form at a charge of −3, which couldn't be counted, may leave −1 unstable, so the energy and levels at −1 aren't settled. A form at a charge of +1, which couldn't be counted, may leave +3 unstable, so the energy and levels at +3 aren't settled. That charge may be the lowest in mid-gap, so the energy there isn't settled. A charge of +4 may be stable too, since there is only a bound on its energy. The hybrid started only from its structures, so a level beside a charge of +3, +2, +1, 0, −1, −2 and −3 isn't settled here either.", "At each structure's end our DFT code searched for a lower electronic state, with the net spin free. The atoms were held in that search, so it can miss a state that is lower only once they have moved. For the states that count it found none more than 0.03 eV lower.", "With r²SCAN, VASP also relaxed the states that are stable or nearly so in a larger supercell, of 192 atoms whose images lie 13.2 Å apart, and corrected them likewise. That changed their energies by +1.28 eV at +5, +0.75 eV at +3, +0.03 eV at +1, +0.03 eV at −1, −0.07 eV at −2 and −0.02 eV at −3. In that cell they and the perfect crystal were last relaxed with four k-points in place of one, which by itself changed their energies by up to 0.10 eV. HSE06 wasn't run in that cell, and its energies at those charges are given the same changes. A still larger cell might move a level by up to as much again, either way. Any other charge takes the change of the nearest one that was repeated, or of that one's earlier structure where the larger cell chose another.", "As the Fermi level rises through the gap, the defect's charge seems to go from +5 to +3, then +1, then −2, then −3. (+5/+3) isn't settled: at a charge of +4, its electron might trap itself in so polar a crystal, and no distortion that would trap it was calculated. Whatever that state's energy, the charges +5 and +3 cross 0.55 eV above the valence-band top and 0.95 eV below the conduction-band bottom. The charge of +3 may not be stable at all, since the state at a charge of +4 may lie lower. (+3/+1) isn't settled: at a charge of +2, its electron might trap itself in so polar a crystal, and no distortion that would trap it was calculated. Whatever that state's energy, the charges +3 and +1 cross 0.56 eV above the valence-band top and 0.94 eV below the conduction-band bottom. The charge of +1 may not be stable at all, since the state at a charge of +2 may lie lower. (+1/−2) isn't settled: at a charge of 0, no sure result came of the search for a distortion that traps its electron. Whatever that state's energy, the charges +1 and −1 cross 0.99 eV above the valence-band top and 0.51 eV below the conduction-band bottom, so the donor level is at least that deep. The charge of −2 may not be stable at all, since the state at a charge of 0 may lie lower. (−2/−3) isn't settled, and came out 1.22 eV above the valence-band top and 0.28 eV below the conduction-band bottom.", "Counting from the valence-band top, the study from r²SCAN's energies, in the same gap, has (+5/+3) unsettled at 0.53 eV; (+3/+1) unsettled at 0.71 eV; (+1/−1) unsettled at 1.02 eV; (−1/−2) at 1.07 eV; (−2/−3) at 1.19 eV. Not all of that study's levels are settled.", "At a charge of −3, it has 3 Nb at 2.04 to 2.18 Å, where O had 3 Nb at 2.01 to 2.05 Å, and lies 0.4 Å off the site. At a charge of −2, with one unpaired electron and 64% of the atoms' spin on two Nb, it has 3 Nb at 2.06 to 2.19 Å, where O had 3 Nb at 2.01 to 2.05 Å, and lies 0.4 Å off the site. At a charge of +1, it has 3 Nb at 2.01 to 2.29 Å, where O had 3 Nb at 2.01 to 2.05 Å, and lies 0.6 Å off the site. At a charge of +3, it has 3 Nb at 2.02 to 2.32 Å, where O had 3 Nb at 2.01 to 2.05 Å, and lies 0.5 Å off the site. At a charge of +5, it has 3 Nb at 2.02 to 2.27 Å, where O had 3 Nb at 2.01 to 2.05 Å, and lies 0.5 Å off the site.", "The defect's own relaxation in HSE06 gained 1.58 eV at +5, 0.97 eV at +3, 0.50 eV at +1, 0.21 eV at −1, 0.30 eV at −2 and 0.32 eV at −3.", "The following capture's numbers are only for information, and aren't settled, since one of its two states isn't counted as stable. At a charge of −2 the defect can capture a hole from the valence-band top, which frees 0.98 eV. The atoms then move, by 8.0 amu^½ Å in mass-weighted distance, and give 0.63 eV to phonons, so the emission peaks at 0.34 eV. Of that relaxation, 0.09 eV is the correction for the cell's size, mostly for the ions' polarisation beyond it. The motion and its forces are only those within the cell. By the forces that set off that motion, the phonons' mean energy is 39 meV, and so the Huang–Rhys factor is 16. That makes the band 0.37 eV wide at half its height in the cold, and 0.46 eV at 300 K. The two states' parabolas cross 0.05 eV up, which is the classical barrier to capture without light. Any error in HSE06's gap passes into these energies. This capture is at the level (−1/−2), 0.98 eV above the valence-band top and 0.52 eV below the conduction-band bottom. That isn't among the levels above, since the state at a charge of −1 misses being stable by 0.01 eV where it comes nearest. In that state, with two unpaired electrons and 41% of the atoms' spin on one Nb, it has 1 O at 1.45 Å and 2 Nb at 2.12 to 2.23 Å, where O had 3 Nb at 2.01 to 2.05 Å (of which 1 Nb is now 2.30 Å away), and lies 1.1 Å off the site.", "At a charge of +2 the search's last stage found a form 0.6 eV lower in PBEsol. It isn't counted, since it moved atoms too far out for this cell, may have distorted the crystal as a whole, or didn't settle in r²SCAN, so such a state isn't ruled out, and the energy and levels at that charge may be off by as much. At a charge of +1 the search's last stage found a form 0.9 eV lower in PBEsol. It isn't counted, since it moved atoms too far out for this cell, may have distorted the crystal as a whole, or didn't settle in r²SCAN, so such a state isn't ruled out, and the energy and levels at that charge may be off by as much. At a charge of 0 the search's last stage found a form 0.3 eV lower in PBEsol. It isn't counted, since it moved atoms too far out for this cell, may have distorted the crystal as a whole, or didn't settle in r²SCAN, so such a state isn't ruled out, and the energy and levels at that charge may be off by as much. At a charge of −3 the search's last stage found a form 1.1 eV lower in PBEsol. It isn't counted, since it moved atoms too far out for this cell, may have distorted the crystal as a whole, or didn't settle in r²SCAN, so such a state isn't ruled out, and the energy and levels at that charge may be off by as much. That near the conduction-band bottom, and at so high a charge, (−2/−3) may not lie in the gap at all, given the error of the correction for the cell's size. At a charge of +5 the correction for the cell's size is 0.1 eV. It takes the charge as a point, and hasn't been tested here at so high a charge, so what rests on that state is less sure than usual. No sure result came of the search for a distortion that traps an electron at a charge of +1, so a lower state at a charge of 0 may have been missed.", "These further numbers aren't settled. States at a charge of +4, +2 and 0 aren't counted, since a carrier is held only weakly or loosely, and a distortion that wasn't calculated might trap it. If they are counted, then by HSE06's own states, at +5, +4, +3, +2, +1, 0, −1, −2 and −3, the metastable (+5/+4) lies 0.63 eV above the valence-band top, the metastable (+3/+2) lies 0.49 eV below the conduction-band bottom, the metastable (+1/0) lies 0.04 eV below the conduction-band bottom, the uncounted state at a charge of 0 misses being stable by 0.47 eV, the uncounted state at a charge of +2 misses being stable by 0.44 eV and the uncounted state at a charge of +4 misses being stable by 0.08 eV."], "on DD-RSH-CAM": ["Our DFT code then relaxed the perfect cell and ten of the defect's structures in DD-RSH-CAM, on the same lattice. The perfect cell's atoms moved by up to 0.04 Å, which gained 0.40 eV, and the defect's structures were given the same moves beforehand. The valence-band top and the gap of 1.53 eV are DD-RSH-CAM's by our DFT code for the crystal's own cell, whose atoms were relaxed likewise, but on a k-mesh and with its symmetry kept. That narrowed the gap by 0.02 eV. DD-RSH-CAM's share of exact exchange falls from 100% at short range to 10% at long range, which is the inverse of the crystal's electronic permittivity, and is half way between at 0.3 Å. Where a band edge is made of d levels whose shell isn't full, DD-RSH-CAM's gap can be far too wide: by 1 to 3 eV in the monoxides from MnO to NiO (Liu et al., 2020, J. Phys.: Condens. Matter 32, 015502). In our tests it is 0.7 eV too wide in TiO₂, whose shell is empty, and in LiCoO₂, whose cobalt has no moment, it is 6.5 eV where HSE06 gives 4.2.", "The study in r²SCAN has these doubts. At a charge of +1 a lower form was found that couldn't be counted, so its energy and levels aren't settled. At a charge of −3 a lower form was found that couldn't be counted, so its energy and levels aren't settled. At a charge of +2 a lower form was found that couldn't be counted, so its energy and levels aren't settled. At a charge of 0 a lower form was found that couldn't be counted, so its energy and levels aren't settled. A form at a charge of −3, which couldn't be counted, may leave −2 unstable, so the energy and levels at −2 aren't settled. A form at a charge of −3, which couldn't be counted, may leave −1 unstable, so the energy and levels at −1 aren't settled. A form at a charge of +1, which couldn't be counted, may leave +3 unstable, so the energy and levels at +3 aren't settled. That charge may be the lowest in mid-gap, so the energy there isn't settled. A charge of +4 may be stable too, since there is only a bound on its energy. The hybrid started only from its structures, so a level beside a charge of +3, +2, +1, 0, −1, −2 and −3 isn't settled here either.", "At each structure's end our DFT code searched for a lower electronic state, with the net spin free. The atoms were held in that search, so it can miss a state that is lower only once they have moved. For the states that count it found none more than 0.03 eV lower.", "With r²SCAN, VASP also relaxed the states that are stable or nearly so in a larger supercell, of 192 atoms whose images lie 13.2 Å apart, and corrected them likewise. That changed their energies by +1.28 eV at +5, +0.75 eV at +3, +0.03 eV at +1, +0.03 eV at −1, −0.07 eV at −2 and −0.02 eV at −3. In that cell they and the perfect crystal were last relaxed with four k-points in place of one, which by itself changed their energies by up to 0.10 eV. DD-RSH-CAM wasn't run in that cell, and its energies at those charges are given the same changes. A still larger cell might move a level by up to as much again, either way. Any other charge takes the change of the nearest one that was repeated, or of that one's earlier structure where the larger cell chose another.", "As the Fermi level rises through the gap, the defect's charge seems to go from +5 to +1, then −1, then −2, then −3. (+5/+1) isn't settled: at a charge of +4, its electron might trap itself in so polar a crystal, and no distortion that would trap it was calculated. Whatever that state's energy, the charges +5 and +3 cross 0.61 eV above the valence-band top and 0.92 eV below the conduction-band bottom. The charge of +1 may not be stable at all, since the state at a charge of +2 may lie lower. (+1/−1) isn't settled: at a charge of 0, no sure result came of the search for a distortion that traps its electron. Whatever that state's energy, the charges +1 and −1 cross 1.00 eV above the valence-band top and 0.53 eV below the conduction-band bottom, so the donor level is at least that deep. The charge of −1 may not be stable at all, since the state at a charge of 0 may lie lower. (−1/−2) isn't settled, and came out 1.02 eV above the valence-band top and 0.51 eV below the conduction-band bottom. (−2/−3) isn't settled, and came out 1.19 eV above the valence-band top and 0.34 eV below the conduction-band bottom.", "Counting from the valence-band top, the study from r²SCAN's energies, in HSE06's gap of 1.5 eV, has (+5/+3) unsettled at 0.53 eV; (+3/+1) unsettled at 0.71 eV; (+1/−1) unsettled at 1.02 eV; (−1/−2) at 1.07 eV; (−2/−3) at 1.19 eV. That puts (−1/−2) 0.43 eV and (−2/−3) 0.31 eV below HSE06's conduction-band bottom. Not all of that study's levels are settled.", "At a charge of −3, it has 3 Nb at 2.06 to 2.18 Å, where O had 3 Nb at 2.00 to 2.06 Å, and lies 0.4 Å off the site. At a charge of −2, with one unpaired electron and 62% of the atoms' spin on two Nb, it has 3 Nb at 2.07 to 2.19 Å, where O had 3 Nb at 2.00 to 2.06 Å, and lies 0.4 Å off the site. At a charge of −1, with two unpaired electrons and 41% of the atoms' spin on one Nb, it has 1 O at 1.44 Å and 2 Nb at 2.13 to 2.25 Å, where O had 3 Nb at 2.00 to 2.06 Å (of which 1 Nb is now 2.32 Å away), and lies 1.1 Å off the site. At a charge of +1, it has 3 Nb at 2.02 to 2.30 Å, where O had 3 Nb at 2.00 to 2.06 Å, and lies 0.5 Å off the site. At a charge of +5, it has 3 Nb at 2.04 to 2.27 Å, where O had 3 Nb at 2.00 to 2.06 Å, and lies 0.5 Å off the site.", "At a charge of +3 it can rearrange, but the best such structure that was found misses being stable by 0.04 eV where it comes nearest: it has 3 Nb at 2.02 to 2.32 Å, where O had 3 Nb at 2.00 to 2.06 Å, and lies 0.4 Å off the site.", "The defect's own relaxation in DD-RSH-CAM gained 1.84 eV at +5, 1.19 eV at +3, 0.64 eV at +1, 0.25 eV at −1, 0.37 eV at −2 and 0.38 eV at −3.", "The following capture's numbers are only for information, and aren't settled, since its level isn't. At a charge of −2 the defect can capture a hole from the valence-band top, which frees 1.02 eV. The atoms then move, by 7.9 amu^½ Å in mass-weighted distance, and give 0.65 eV to phonons, so the emission peaks at 0.37 eV. Of that relaxation, 0.09 eV is the correction for the cell's size, mostly for the ions' polarisation beyond it. The motion and its forces are only those within the cell. By the forces that set off that motion, the phonons' mean energy is 34 meV, and so the Huang–Rhys factor is 19. That makes the band 0.35 eV wide at half its height in the cold, and 0.46 eV at 300 K. The two states' parabolas cross 0.05 eV up, which is the classical barrier to capture without light. Any error in DD-RSH-CAM's gap passes into these energies.", "At a charge of +2 the search's last stage found a form 0.6 eV lower in PBEsol. It isn't counted, since it moved atoms too far out for this cell, may have distorted the crystal as a whole, or didn't settle in r²SCAN, so such a state isn't ruled out, and the energy and levels at that charge may be off by as much. At a charge of +1 the search's last stage found a form 0.9 eV lower in PBEsol. It isn't counted, since it moved atoms too far out for this cell, may have distorted the crystal as a whole, or didn't settle in r²SCAN, so such a state isn't ruled out, and the energy and levels at that charge may be off by as much. At a charge of 0 the search's last stage found a form 0.3 eV lower in PBEsol. It isn't counted, since it moved atoms too far out for this cell, may have distorted the crystal as a whole, or didn't settle in r²SCAN, so such a state isn't ruled out, and the energy and levels at that charge may be off by as much. At a charge of −3 the search's last stage found a form 1.1 eV lower in PBEsol. It isn't counted, since it moved atoms too far out for this cell, may have distorted the crystal as a whole, or didn't settle in r²SCAN, so such a state isn't ruled out, and the energy and levels at that charge may be off by as much. At a charge of +5 the correction for the cell's size is 0.1 eV. It takes the charge as a point, and hasn't been tested here at so high a charge, so what rests on that state is less sure than usual. No sure result came of the search for a distortion that traps an electron at a charge of +1, so a lower state at a charge of 0 may have been missed.", "These further numbers aren't settled. States at a charge of +4, +2 and 0 aren't counted, since a carrier is held only weakly or loosely, and a distortion that wasn't calculated might trap it. If they are counted, then by DD-RSH-CAM's own states, at +5, +4, +3, +2, +1, 0, −1, −2 and −3, (+5/+1) lies 0.59 eV above the valence-band top, the metastable (+5/+4) lies 0.65 eV above the valence-band top, the metastable (+3/+2) lies 0.52 eV below the conduction-band bottom, the metastable (+1/0) lies 0.09 eV below the conduction-band bottom, the uncounted state at a charge of 0 misses being stable by 0.43 eV, the uncounted state at a charge of +2 misses being stable by 0.45 eV and the uncounted state at a charge of +4 misses being stable by 0.06 eV."]}, "run_times": ["HSE06 single point, with a search for lower states, in our DFT code, 2 runs (96 atoms): 1,229 to 1,237 s each on 8 vCPUs (AMD EPYC).", "HSE06 relaxation, with a search for lower states, in our DFT code, 12 runs (96 atoms): 731 to 13,043 s each on 8 vCPUs (AMD EPYC, Intel Xeon).", "HSE06 band edges of the host in our DFT code (48 atoms): 78 s on 16 vCPUs (AMD EPYC).", "HSE06 relaxation of the host's own cell in our DFT code (48 atoms): 531 s on 8 vCPUs (AMD EPYC).", "HSE06 band edges of the host in our DFT code (48 atoms): 174 s on 8 vCPUs (AMD EPYC).", "DD-RSH-CAM single point, with a search for lower states, in our DFT code, 2 runs (96 atoms): 1,500 to 3,382 s each on 8 vCPUs (AMD EPYC, Intel Xeon).", "DD-RSH-CAM relaxation, with a search for lower states, in our DFT code, 12 runs (96 atoms): 1,887 to 15,885 s each on 8 vCPUs (AMD EPYC, Intel Xeon).", "DD-RSH-CAM band edges of the host in our DFT code (48 atoms): 197 s on 16 vCPUs (AMD EPYC).", "DD-RSH-CAM relaxation of the host's own cell in our DFT code (48 atoms): 778 s on 8 vCPUs (AMD EPYC).", "DD-RSH-CAM band edges of the host in our DFT code (48 atoms): 281 s on 8 vCPUs (AMD EPYC).", "HSE06 single point of a reference in our DFT code, 2 runs (2 to 12 atoms): 10 to 20 s each on 8 vCPUs (AMD EPYC).", "r²SCAN single point, with a search for lower states, in our DFT code, 7 runs (96 atoms): 128 to 291 s each on 8 vCPUs (AMD EPYC, Intel Xeon).", "r²SCAN single point of a reference in our DFT code, 2 runs (2 to 12 atoms): 4 to 9 s each on 8 vCPUs (AMD EPYC).", "G₀W₀ of the host in our DFT code (48 atoms): 291 s on 16 vCPUs (AMD EPYC).", "G₀W₀ of a doped supercell in our DFT code (96 atoms): 108 s on 16 vCPUs (Intel Xeon)."]}